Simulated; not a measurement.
{"formula": "Rb4HI2Cl", "space_group": "P2/m", "property": "refractive index and optical absorption", "method": {"name": "r²SCAN+rVV10 by independent particles, moved to HSE06's gap, without excitons, local fields, phonons or spin–orbit coupling", "program": "dft", "known_error": "In our tests on 54 crystals with direct gaps over 1.2 eV, it missed the refractive index measured below the gap by 3% on average, while Abbe numbers were about a quarter too high, and absorption near the edge was often only half the measured."}, "notes": ["The onsets rest on HSE06's gap, which is too narrow in such halides, and leave out excitons, which lower a real edge and so take back part of that error. In our tests on five, that gap lay from 1.5 eV under the measured edge of absorption to 0.3 above it.", "Coordinates of k are in the reciprocal axes of the conventional cell.", "The remaining notes are on the crystal's structure and ground state.", "The gap in r²SCAN+rVV10 is typically 20 to 30% too narrow, by our tests."], "values": {"refractive_index_at_long_wavelengths": 1.66, "electronic_permittivity": 2.74, "refractive_index_at_589_nm": 1.69, "refractive_index_at_589_nm_by_polarisation": {"along a": 1.68, "along b": 1.69, "perpendicular to the ab plane": 1.7}, "birefringence_at_long_wavelengths": 0.013, "birefringence_at_589_nm": 0.015, "abbe_number": 27, "onset_of_direct_absorption_at_1_per_μm_eV": 4.75, "onset_above_band_gap_eV": 0.15, "onset_of_direct_absorption_at_10_per_μm_eV": 4.84, "direct_absorption_at_589_nm_per_μm": 0, "efficiency_of_an_ideal_solar_cell_0.5_μm_thick_by_direct_absorption_percent": 0.0}, "structure": {"cell": {"a": 8.318, "b": 4.807, "c": 8.414, "beta": 109.16}, "sites": [["Rb", "2m", 0.2536, 0, 0.7866], ["Rb", "2n", 0.2303, 0.5, 0.2107], ["H", "1a", 0, 0, 0], ["I", "1f", 0, 0.5, 0.5], ["I", "1g", 0.5, 0, 0.5], ["Cl", "1e", 0.5, 0.5, 0]], "relaxed_in": "r²SCAN+rVV10", "starting_structure": "a calculated one from the Alexandria database"}, "ground_state": {"method": "r²SCAN+rVV10", "program": "dft", "energy_above_hull_meV_per_atom": 34, "magnetic_order": "none"}, "notes_on_the_results": {"notes": ["Every transition is moved up by 0.64 eV, which makes the least direct gap 4.73 eV, as in HSE06. The band gap in HSE06 is 4.60 eV, and without phonons nothing is absorbed between the two.", "The transition across r²SCAN+rVV10's least direct gap, at the zone-boundary point k = (0.5, 0, 0), is allowed: its Kane energy 2|p|²/m is 1.48 eV, as a mean over polarisations.", "The polarisations' onsets lie close together: their spread, from where one reaches 1 per μm to where all do, is 0.08 eV.", "Up to 12 eV, the mean ε₂, smoothed by 0.1 eV, has peaks of 1.5 at 5.1 eV, 3.3 at 6.9 eV and 3.7 at 9.6 eV."]}, "run_times": {"this_property": ["HSE06 single point with band energies (8 atoms, 16 k-points, bands at 3 k-points): 10 s on 16 vCPUs (Intel Xeon).", "r²SCAN+rVV10 single point with independent-particle optics (8 atoms, 54 k-points, 93 bands, k·p interpolation between the k-points): 74 s on 4 vCPUs (Intel Xeon).", "r²SCAN+rVV10 single point with independent-particle optics (8 atoms, 54 k-points, 1 k-point for the optics, 25 empty bands): 46 s on 4 vCPUs (Intel Xeon).", "Together these used 11 vCPU-minutes."]}}